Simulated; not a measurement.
{"material": "amorphous SiO₂/largely crystalline HfO₂ with an oxide layer of 75% Mg and 25% Zr", "family": "dipole layers between amorphous silica and largely crystalline hafnia", "design": {"dopant": "Zr", "codopant": "Mg", "share": 75}, "added_cations_1e14_per_cm2": {"Mg": 5.44, "Zr": 1.81}, "method": "Learned potentials made this structure. NEP89 quenched the two films, and PET-MAD relaxed them, and then, with every mass set to 25 u, melted the middle of the stack at 5000 K, held it at 3200 K for 4.5 ps, cooled it to 1400 K in 9 ps and then to 100 K, and relaxed it. r²SCAN at 500 eV (PAW, Γ point, dipole correction) then relaxed it for up to 12 steps, towards 0.12 eV/Å. Atoms tagged 0 stayed where the potentials put them, and those tagged 2 moved as one body. The undoped stacks' and crystalline oxides' values were calculated beforehand in the DFT code, with the same PAW files. A threshold shift is the vacuum step of a blank, which is the same stack with a layer of HfO₂, less this stack's.", "check_against_measurements": "This method missed its check: for six elements, differences between mean shifts were 0.32 V off, where 0.25 was allowed and predicting no change gives 0.44. That supports a large change's direction, and not its size. The other quantities are unchecked. No measured shift was compared for Zr.", "limits": "There is no silicon channel, gate metal or fixed charge, and the layer was put at the interface by hand. The potentials have no explicit long-range electrostatics. PET-MAD's energies favour large dipoles more than r²SCAN's do, so it probably exaggerates differences between layers. The slab's free faces can set its gap. The melt's height is fixed by an assumed volume for each oxide, which the added thickness mostly repeats.", "note": "This is one small glass. Its step scatters from glass to glass by 0.6 to 1.2 V, depending on the layer, so only the mean of many is a prediction. A state's shares are as the DFT code divides it among the atoms, and another division would give other shares.", "zero_of_the_shifts": "The blank only adds HfO₂ to HfO₂, which should shift nothing, yet its vacuum step lies 0.26 ± 0.05 V from that of the stack with no layer, for an unknown cause. So the zero of these shifts is unsure by about that much, and those from the blank were mostly more negative than the measured ones. This layer's mean shift is negative from the blank and positive from the stack with no layer, so the calculation doesn't show which way it moves a threshold.", "threshold_shift_of_all_cells_V": {"mean": -0.155, "standard_error": 0.074, "cells": 128, "mean_from_the_stack_with_no_layer": 0.11}, "r2SCAN": {"vacuum_step_hafnia_less_silica_eV": -2.338, "slab_gap_eV": 3.524, "highest_filled_state_shares": {"O": 0.95, "Si": 0.04, "Hf": 0.0, "Mg": 0.01, "Zr": 0.0}, "lowest_empty_state_shares": {"O": 0.4, "Si": 0.0, "Hf": 0.43, "Mg": 0.0, "Zr": 0.17}, "threshold_shift_V": 0.678, "largest_force_left_eV_per_angstrom": 0.098, "dopants": {"Mg": {"effective_coordination_number": 3.86, "oxygen_bond_angstrom": 2.011, "share_of_its_oxygens_on_Si": 0.65, "share_of_its_oxygens_on_Hf": 0.45}, "Zr": {"effective_coordination_number": 5.0, "oxygen_bond_angstrom": 2.06, "share_of_its_oxygens_on_Si": 0.36, "share_of_its_oxygens_on_Hf": 0.73}}, "Si_O_Si_bridges": 41, "oxygens_on_one_Si": 15, "O_O_bonds": 0}, "structure_from_the_learned_potentials": {"cell_angstrom": [10.5, 10.5, 28.0], "elements": "O O O O O O Si O O O O Si O Si O O O O O O Si Si O O O Si O O Si Si O O Si O O O Si Si O O O Si O Si O Si O O O O O Si Si Si O O Si Si O Si O Si O Si O O O Si O O O Si O Hf Hf O O Hf O Hf Hf O O Hf O O Hf O O O O O Hf Hf Hf O O O O O O Hf O Hf O O O Hf O Hf O Hf Hf Hf O O Hf O O O O O O Hf O O O O O O O O Hf O O O Hf Hf O O Hf Hf O O Mg O Mg O O Zr O Mg O O O Mg Zr Mg Mg O O O", "tags": "011100101001001010101011100101000010110010110100011001110010010011011101122211221122222221111111222122221222111221111121211112221121122121222111111111111111111111", "positions_angstrom": [[5.513, 0.102, 5.365], [9.588, 0.507, 9.504], [9.012, 3.743, 15.011], [5.698, 7.185, 10.399], [1.048, 9.253, 6.129], [4.401, 6.578, 8.253], [4.291, 3.834, 9.437], [0.268, 1.223, 5.324], [7.015, 2.455, 12.81], [9.171, 1.807, 7.31], [7.974, 6.078, 5.196], [4.369, 4.154, 11.922], [6.774, 4.021, 6.174], [9.333, 6.546, 7.938], [9.723, 0.22, 12.116], [2.059, 8.61, 8.442], [8.967, 8.741, 10.578], [5.366, 3.629, 8.256], [9.408, 6.411, 9.515], [2.837, 3.448, 8.816], [4.846, 7.86, 9.204], [8.251, 4.642, 5.974], [4.053, 5.047, 10.494], [7.812, 6.49, 11.595], [4.48, 2.879, 13.124], [6.03, 10.327, 8.379], [4.247, 4.987, 6.211], [6.387, 0.286, 9.852], [10.263, 1.562, 8.463], [2.4, 9.644, 9.672], [8.074, 7.434, 7.383], [4.642, 2.486, 5.957], [9.298, 1.867, 5.69], [9.106, 3.44, 5.252], [3.065, 8.709, 13.078], [2.879, 0.58, 5.864], [9.593, 10.084, 13.583], [2.422, 4.965, 14.248], [4.71, 0.629, 7.838], [7.489, 8.835, 5.269], [3.822, 8.88, 10.014], [4.408, 0.924, 6.248], [1.054, 9.495, 10.626], [2.144, 9.558, 14.087], [7.22, 0.104, 7.326], [5.814, 2.284, 13.929], [5.75, 8.758, 8.142], [9.016, 5.047, 7.364], [2.831, 7.26, 6.308], [2.18, 2.619, 11.435], [2.613, 0.767, 9.686], [1.318, 0.357, 6.244], [1.547, 7.996, 7.035], [2.05, 2.35, 9.874], [1.02, 5.8, 14.198], [3.498, 5.922, 15.004], [7.268, 7.373, 5.95], [4.265, 6.544, 6.631], [5.786, 7.386, 13.075], [5.257, 3.793, 6.643], [1.049, 0.831, 7.781], [6.204, 6.525, 11.754], [5.643, 7.14, 5.989], [7.098, 10.354, 5.714], [4.9, 2.921, 10.707], [10.303, 6.946, 11.935], [0.276, 7.023, 7.318], [9.999, 9.987, 10.667], [5.84, 4.99, 12.278], [0.491, 2.652, 9.386], [8.124, 0.929, 5.052], [9.116, 7.164, 10.891], [4.241, 1.976, 16.881], [0.498, 1.791, 22.517], [0.499, 7.046, 22.516], [5.751, 2.944, 22.939], [0.544, 9.238, 13.845], [5.78, 3.313, 17.352], [9.252, 8.195, 22.94], [9.249, 9.63, 21.412], [0.608, 0.605, 18.763], [9.939, 7.439, 15.964], [2.243, 8.193, 22.942], [7.498, 7.047, 22.52], [7.498, 0.541, 20.931], [3.998, 0.541, 20.929], [2.248, 4.38, 21.419], [5.749, 8.195, 22.948], [9.249, 5.753, 22.889], [5.801, 4.575, 19.217], [10.138, 1.809, 17.525], [1.92, 7.043, 18.598], [5.806, 8.426, 17.547], [10.174, 7.167, 13.87], [7.32, 0.588, 18.8], [9.421, 7.08, 18.809], [7.502, 3.268, 21.124], [3.998, 5.792, 20.934], [0.501, 5.784, 20.936], [5.768, 9.837, 19.225], [0.5, 3.258, 21.126], [3.998, 7.043, 22.52], [5.746, 0.503, 22.886], [2.247, 9.628, 21.41], [5.554, 0.793, 14.377], [0.498, 8.508, 21.117], [2.251, 5.751, 22.89], [5.75, 4.384, 21.414], [5.826, 7.069, 19.033], [3.976, 0.88, 18.732], [4.039, 7.354, 17.345], [5.748, 9.632, 21.416], [9.252, 4.382, 21.418], [7.499, 5.852, 18.857], [7.525, 9.676, 17.323], [9.204, 4.622, 19.375], [2.431, 8.633, 17.551], [4.112, 9.922, 17.293], [2.246, 2.94, 22.947], [7.525, 4.574, 17.236], [3.999, 3.266, 21.13], [2.227, 3.504, 14.928], [2.265, 4.608, 19.293], [3.974, 5.844, 18.755], [4.112, 4.51, 17.306], [9.247, 0.501, 22.884], [3.999, 8.515, 21.131], [0.498, 0.534, 20.932], [2.199, 1.834, 18.441], [7.364, 1.819, 17.154], [7.497, 5.794, 20.936], [9.212, 10.105, 19.223], [9.219, 8.536, 17.517], [9.249, 2.943, 22.944], [5.747, 5.753, 22.888], [5.707, 1.929, 18.984], [7.499, 1.797, 22.513], [0.497, 5.582, 18.858], [7.498, 8.515, 21.129], [2.247, 0.498, 22.882], [3.997, 1.793, 22.515], [8.951, 2.064, 16.022], [2.353, 9.87, 19.242], [8.383, 6.128, 14.264], [4.15, 0.505, 15.593], [0.554, 9.561, 17.393], [7.518, 4.266, 13.679], [9.348, 0.631, 14.749], [8.654, 8.786, 13.691], [4.17, 7.621, 14.388], [7.563, 7.139, 17.067], [2.584, 3.251, 16.937], [2.564, 8.748, 15.468], [2.509, 0.598, 14.302], [6.215, 3.351, 15.123], [2.553, 2.306, 13.289], [9.043, 5.442, 16.164], [7.188, 7.807, 14.431], [6.334, 1.658, 11.091], [3.078, 4.837, 12.757], [0.232, 4.859, 17.026], [5.648, 8.405, 15.472]]}, "structure_after_r2SCAN": {"cell_angstrom": [10.5, 10.5, 28.0], "elements": "O O O O O O Si O O O O Si O Si O O O O O O Si Si O O O Si O O Si Si O O Si O O O Si Si O O O Si O Si O Si O O O O O Si Si Si O O Si Si O Si O Si O Si O O O Si O O O Si O Hf Hf O O Hf O Hf Hf O O Hf O O Hf O O O O O Hf Hf Hf O O O O O O Hf O Hf O O O Hf O Hf O Hf Hf Hf O O Hf O O O O O O Hf O O O O O O O O Hf O O O Hf Hf O O Hf Hf O O Mg O Mg O O Zr O Mg O O O Mg Zr Mg Mg O O O", "tags": "011100101001001010101011100101000010110010110100011001110010010011011101122211221122222221111111222122221222111221111121211112221121122121222111111111111111111111", "positions_angstrom": [[5.513, 0.102, 5.365], [9.596, 0.472, 9.47], [9.436, 3.919, 14.93], [5.808, 7.221, 10.365], [1.048, 9.253, 6.129], [4.401, 6.578, 8.253], [4.292, 3.847, 9.432], [0.268, 1.223, 5.324], [7.292, 2.68, 12.667], [9.171, 1.807, 7.31], [7.974, 6.078, 5.196], [4.515, 4.205, 11.887], [6.774, 4.021, 6.174], [9.333, 6.546, 7.938], [9.903, 0.368, 12.064], [2.059, 8.61, 8.442], [9.041, 8.773, 10.686], [5.366, 3.629, 8.256], [9.426, 6.442, 9.519], [2.837, 3.448, 8.816], [4.874, 7.85, 9.2], [8.251, 4.642, 5.974], [4.098, 5.078, 10.469], [7.93, 6.52, 11.644], [4.749, 2.97, 13.14], [6.03, 10.327, 8.379], [4.247, 4.987, 6.211], [6.408, 0.307, 9.845], [10.263, 1.562, 8.463], [2.439, 9.632, 9.658], [8.074, 7.434, 7.383], [4.642, 2.486, 5.957], [9.298, 1.867, 5.69], [9.106, 3.44, 5.252], [3.524, 8.852, 13.148], [2.879, 0.58, 5.864], [9.971, 10.27, 13.545], [2.686, 5.038, 14.239], [4.71, 0.629, 7.838], [7.489, 8.835, 5.269], [3.839, 8.843, 10.02], [4.408, 0.924, 6.248], [1.108, 9.486, 10.627], [2.53, 9.703, 14.069], [7.22, 0.104, 7.326], [6.168, 2.479, 13.854], [5.75, 8.758, 8.142], [9.016, 5.047, 7.364], [2.831, 7.26, 6.308], [2.238, 2.543, 11.439], [2.645, 0.751, 9.647], [1.318, 0.357, 6.244], [1.547, 7.996, 7.035], [2.071, 2.323, 9.876], [1.339, 5.959, 14.239], [3.888, 5.945, 14.84], [7.268, 7.373, 5.95], [4.265, 6.544, 6.631], [5.983, 7.491, 13.063], [5.257, 3.793, 6.643], [1.049, 0.831, 7.781], [6.308, 6.607, 11.738], [5.643, 7.14, 5.989], [7.098, 10.354, 5.714], [4.956, 2.958, 10.702], [10.456, 6.945, 11.908], [0.276, 7.023, 7.318], [10.073, 10.022, 10.662], [5.909, 5.098, 12.231], [0.498, 2.626, 9.416], [8.124, 0.929, 5.052], [9.227, 7.184, 10.913], [4.678, 2.155, 16.851], [0.952, 1.962, 22.457], [0.953, 7.217, 22.456], [6.205, 3.115, 22.879], [0.942, 9.429, 13.699], [6.235, 3.48, 17.282], [9.706, 8.367, 22.88], [9.703, 9.802, 21.352], [1.051, 0.77, 18.716], [10.339, 7.625, 15.905], [2.697, 8.365, 22.882], [7.952, 7.218, 22.461], [7.952, 0.713, 20.871], [4.452, 0.713, 20.869], [2.702, 4.551, 21.359], [6.203, 8.366, 22.888], [9.703, 5.924, 22.829], [6.271, 4.727, 19.157], [10.568, 1.973, 17.492], [2.444, 7.19, 18.563], [6.271, 8.585, 17.468], [10.558, 7.36, 13.802], [7.771, 0.758, 18.73], [9.926, 7.268, 18.778], [7.956, 3.439, 21.064], [4.452, 5.964, 20.874], [0.956, 5.956, 20.876], [6.21, 10.011, 19.157], [0.954, 3.43, 21.067], [4.452, 7.215, 22.46], [6.2, 0.675, 22.826], [2.701, 9.8, 21.35], [6.006, 0.982, 14.342], [0.952, 8.68, 21.057], [2.705, 5.922, 22.83], [6.204, 4.555, 21.355], [6.198, 7.221, 18.95], [4.44, 1.034, 18.674], [4.477, 7.507, 17.129], [6.202, 9.803, 21.356], [9.706, 4.553, 21.358], [7.932, 5.997, 18.801], [7.974, 9.846, 17.271], [9.651, 4.785, 19.315], [2.87, 8.806, 17.512], [4.54, 10.08, 17.201], [2.7, 3.112, 22.887], [7.979, 4.732, 17.169], [4.453, 3.438, 21.07], [2.492, 3.619, 15.002], [2.705, 4.757, 19.223], [4.399, 6.03, 18.661], [4.57, 4.692, 17.245], [9.701, 0.672, 22.824], [4.453, 8.686, 21.071], [0.952, 0.706, 20.872], [2.649, 1.978, 18.416], [7.809, 1.984, 17.08], [7.951, 5.965, 20.876], [9.658, 10.27, 19.181], [9.666, 8.7, 17.472], [9.703, 3.114, 22.884], [6.201, 5.924, 22.828], [6.164, 2.093, 18.925], [7.953, 1.969, 22.453], [0.938, 5.757, 18.797], [7.952, 8.687, 21.07], [2.701, 0.67, 22.823], [4.451, 1.965, 22.455], [9.403, 2.263, 15.974], [2.815, 10.031, 19.197], [8.764, 6.322, 14.216], [4.572, 0.737, 15.521], [1.001, 9.719, 17.37], [7.942, 4.418, 13.583], [9.848, 0.843, 14.709], [9.049, 8.975, 13.722], [4.519, 7.743, 14.563], [8.017, 7.296, 17.121], [3.022, 3.42, 16.951], [2.817, 8.844, 15.459], [2.889, 0.736, 14.337], [6.616, 3.543, 15.043], [2.783, 2.447, 13.278], [9.468, 5.631, 16.077], [7.526, 7.963, 14.183], [6.464, 1.744, 11.03], [3.142, 4.714, 12.713], [0.642, 5.064, 16.975], [6.158, 8.531, 15.426]]}, "run_times": ["melt and quench of 2 cells with the learned potential PET-MAD, 64 runs (162 atoms): 2,016 to 4,498 s each on 4 vCPUs (AMD EPYC, Intel Xeon).", "r²SCAN relaxation, 128 runs (162 atoms): 100 to 1,011 s each on 16 vCPUs (AMD EPYC, Intel Xeon).", "HSE06 single point, 4 runs (162 atoms): 415 to 846 s each on 16 vCPUs (AMD EPYC, Intel Xeon)."]}